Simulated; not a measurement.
{"formula": "SrPuCl6", "space_group": "R-3", "property": "relaxed structure and formation energy", "method": {"name": "r²SCAN+U (U = 1 eV on Pu)", "program": "dft", "known_error": "On 18 oxides and halides of Np and Pu in our tests, each left out of the fit of its elements' energies, it missed measured formation enthalpies by 0.04 eV per atom on average, but, partly against estimated enthalpies, it put some halides 0.05 to 0.27 too low."}, "notes": ["A learned potential took the relaxation's first steps, and DFT finished it. No distortion of lower symmetry was looked for, except any that an order of spins or orbitals brings, so the crystal may be unstable against one.", "The values with spin–orbit coupling rest on a further run, with no atom moved and the spins started along c. All the others leave it out.", "The hull is built from a list of measured and predicted phases of these elements, in the same method. Most of those were relaxed by a learned potential and then loosely by DFT, which in a few left the potential's cell as it was.", "The energies of the metals with a U, and of O₂, F₂ and Cl₂, each have a shift that is fitted to measured formation enthalpies.", "The density takes Pu's mass number as 244.", "The formation energy is relative to fcc Sr (ferromagnetic in r²SCAN, unlike the real metal; the moments lower that metal by about 8 meV per Sr atom), Pu's fitted energy and Cl₂'s fitted energy.", "Our list of phases has no other structure of this formula, so none was compared.", "The moments on plutonium are the spins alone, without the orbital moment, which opposes the spin and is usually as large or larger. The real moments on plutonium, and their order, may be quite different, or they may vanish.", "Plutonium has no stable isotope, so this crystal is radioactive.", "The formation energy isn't corrected for spin–orbit coupling.", "In our tests on NpO₂ and PuO₂, the gap in r²SCAN+U was 0.9 to 1.4 eV too narrow (against the measured gaps in McCleskey et al., J. Appl. Phys. 113, 013515, 2013).", "r²SCAN+U can choose the wrong magnetic order, or give one to a crystal that really has none."], "caution": "Some of these results are doubtful; see the notes after them.", "values": {"formation_energy_eV_per_atom": -2.316, "energy_above_hull_meV_per_atom": 15, "band_gap_eV": 1.58, "gap_is_direct": false, "least_direct_gap_eV": 1.65, "density_g_per_cm3": 3.62, "volume_Å3_per_atom": 31.22, "magnetic_order": "ferromagnetic", "kind_of_order_is_decided_in_this_method": false, "net_moment_μB_per_formula_unit": 4.0, "band_gap_with_spin_orbit_eV": 1.72, "dimensions_of_bonding": 3, "is_polar": false, "nearest_neighbours_Å": {"Pu–Cl": 2.61, "Sr–Cl": 2.91}, "neighbours": {"Sr": "6 Cl at 2.91 Å [SrCl₆ octahedron]", "Pu": "6 Cl at 2.61 Å [PuCl₆ octahedron]", "Cl": "1 Pu at 2.61 Å and 1 Sr at 2.91 Å"}, "lowest_mixture_of_other_formulas": [{"formula": "PuCl4", "space_group": "I4_1/a", "share_of_atoms": 0.625, "formation_energy_eV_per_atom": -2.027, "structure_is_by_analogy": true}, {"formula": "SrCl2", "space_group": "Fm-3m", "share_of_atoms": 0.375, "formation_energy_eV_per_atom": -2.837, "structure_is_from": "the Materials Project"}], "energy_above_that_mixture_meV_per_atom": 15}, "structure": {"cell": {"a": 6.664, "c": 19.486}, "sites": [["Sr", "3a", 0, 0, 0], ["Pu", "3b", 0, 0, 0.5], ["Cl", "18f", 0.0177, 0.3227, 0.4199]], "relaxed_in": "r²SCAN+U (U = 1 eV on Pu)", "before_relaxation": {"source": "a calculated one from the Open Quantum Materials Database", "space_group": "R-3", "cell": {"a": 6.786, "c": 18.961}, "sites": [["Sr", "3a", 0, 0, 0], ["Pu", "3b", 0, 0, 0.5], ["Cl", "18f", 0.0112, 0.3167, 0.4211]]}}, "notes_on_the_results": {"notes": ["The lowest orders that were compared lie within 1 meV per magnetic atom of each other, so in this method the crystal would order only below about 10 K, if at all, unless other pairs of spins couple more strongly.", "Through its 6 Cl, Sr shares corners with 6 Pu. Through its 6 Cl, Pu shares corners with 6 Sr.", "The magnetic order is undecided, since the lowest states are too close to rank with confidence.", "The gap depends on the order: in r²SCAN+U and on the same k-points, another state, with opposed spins and no net moment, has a gap that is 0.09 eV wider.", "Occupations of the f shells' natural orbitals, out of 1 for each spin, with U = 1 eV on Pu: Pu, majority 0.99 × 4, 0.19 × 2, 0.08 and minority 0.12 × 2, 0.09, 0.04 × 2, 0.03, 0.00. These 5f orbitals are found without spin–orbit coupling, which would mix them, so the real states are combinations of them.", "The electrons with a U may settle in several states, and this is the lowest that a search found in this cell.", "The band gap is indirect, from Γ to the zone-boundary point k = (0, 0, 1.5). Both edges of the gap belong to the majority spin. The least direct gap within one spin lies at Γ. Here k is in the reciprocal axes of the conventional cell."]}, "run_times": {"relaxation_and_ground_state": ["The learned potential PET-OMat, first guess at the structure, which DFT may not use (8 atoms): 9 s on 4 vCPUs (Intel Xeon).", "r²SCAN+U single point, 9 runs (spin-polarised): from 11 s (8 atoms, 25 k-points, light settings) to 72 s (8 atoms, 200 k-points) on 4 vCPUs, summing to 3.9 min.", "r²SCAN+U single point, 3 runs (16 atoms, spin-polarised): from 27 s (32 k-points, light settings) to 1.7 min (100 k-points) on 16 vCPUs (Intel Xeon), summing to 2.9 min.", "r²SCAN+U search for the lowest filling of the orbitals, 2 runs (8 atoms, 16 k-points, spin-polarised, light settings): 14 to 25 s each on 4 vCPUs.", "r²SCAN+U relaxation (8 atoms, 50 k-points, spin-polarised, 7 steps): 48 s on 16 vCPUs (Intel Xeon).", "r²SCAN+U single point with band energies, 2 runs (8 atoms, 200 k-points, spin-polarised): 17 s (bands at 13 k-points) and 29 s (bands at 63 k-points) on 16 vCPUs (Intel Xeon).", "r²SCAN+U single point with band energies (8 atoms, 25 k-points, bands at 14 k-points, spin-polarised): 25 s on 4 vCPUs (Intel Xeon).", "r²SCAN+U+SOC single point with band energies, 2 runs (8 atoms, 25 k-points): 33 s (bands at 14 k-points) and 41 s (with a search for the band edges over many further k-points) on 16 vCPUs.", "Together these used 1.8 vCPU-hours."]}}